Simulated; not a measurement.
{"film": "amorphous In–Nb oxide (In:Nb = 5:1)", "defect": "one added H", "series": "Added H atoms in amorphous In–Nb oxide (In:Nb = 5:1), from site to site", "method": "Plane-wave PAW DFT in our DFT code, at the one k-point (¼, ¼, ¼) and at the film's own fixed lattice. r²SCAN found the structures, with the middle of a smooth cutoff at 330 eV in the searches and then at 540 eV. HSE06, DD-PBE0 and HISS are single points at those structures, at 510 eV. DD-PBE0 has 1/ε∞ = 0.242 of exact exchange, by the film's calculated ε∞, and HISS is a double range-separated hybrid. An even number of electrons was relaxed without spin, and then tested for a lower magnetic state in r²SCAN, but in the hybrids' single points only at saddles with a narrow gap, and where Nb has about a fifth or more of r²SCAN's highest filled level. \"HSE06, relaxed\" is no single point, but has each structure converged again in HSE06. At each charge DFT relaxed starting structures about the site, and for a full shell that stayed there a learned potential proposed more. The lowest form at the site was taken, which needn't be the lowest in the cell. Where hops were searched, it then settled, step by step, into any lower minimum that it reaches with its electrons kept, either over less than 0.2 eV or, if that minimum is no hop away, by a way no higher than its lowest hop. Values are for the settled form unless they say otherwise. No search was made for single electrons on one or two Nb ions, which r²SCAN may not hold. H was searched throughout one sphere, of radius 3.5 Å about an O, so its forms lie at different places. At +1 it's a hydroxyl. At −1 it was searched as H⁻ on metal, and separately as a hydroxyl beside two electrons that metals trap within 4.2 Å of the H, and a level takes the lower of those in each method unless it says otherwise. That second search mostly began by drawing two metals together as the O between them made way, or by making room for a lone pair on any Sn, Sb or Ge. It had no learned potential, hops or settling, so how fast its form arises is unknown, and charge 0 wasn't started from it. A hop moves an O or H by over 1.5 Å to another site, or changes what an H is bonded to. It keeps any trapped electrons at every minimum and saddle on its way, and in r²SCAN has a barrier back of at least 0.15 eV. Its barrier is r²SCAN's highest saddle over the start, with no zero-point energy or correction for images. Where it has several, those within 0.1 eV of that one were tested too, and some lower ones, as where its prefactor is large. Its rate adds the waiting time over any of them that lengthens the wait by a quarter or more in some method. An untested one may still be the slowest. A rate is along that one way, and counts no time in any minimum but the start. A hop's end may fall further. A single hop may be undone, so these aren't the activation energies of diffusion. Climbing-image nudged elastic bands (NEBs) ran towards the likeliest neighbouring minima. A saddle was sought at each hump, and any that converged was relaxed down both sides, until saddles, or NEBs with no hump, joined the two ends, or a few rounds had run. The lowest hops found are given, with each sort of end in turn. Rates are from harmonic transition-state theory with quantum modes and no thermal expansion, times Skodje and Truhlar's tunnelling factor for a parabolic barrier. A prefactor is one saddle's rate divided by exp(−barrier/kT), so it includes the zero-point energy, which the barrier leaves out. Every method's rate has r²SCAN's prefactor, in which any other mode within 15 cm⁻¹ of zero counts as 15. The modes are the whole cell's, at the lower cutoff. Structures and charges are r²SCAN's. A metal counts as bonded to O and to H within 2.65 and 2.45 Å for In and 2.65 and 2.35 Å for Nb. A bond to O is broken or made if it passes that by 0.15 Å on both sides. Coordinates are in Å from the O, the vacant site, the H or the middle of two H.", "film's_making": "The film is modelled by 6 cubic and periodic cells of 160 atoms, with no surface and no hydrogen of their own. They're fully oxidised (In at +3, Nb at +5), so no cation dopes them, and they have no carriers. A learned potential cooled each from a melt, at 30 K/ps from 1,900 to 700 K, at no pressure. Its cations began mixed at random, and cells so small can't show whether they would separate. r²SCAN relaxed the cells to zero pressure, though a cube keeps a shear stress, mostly of 1 to 2 GPa, and aged them: it put a vacancy (neutral, and +2) or a proton at each O, or a hydride beside each metal atom, relaxed, undid that and relaxed again, and kept forms that were over 0.04 eV lower with no O–O or metal–metal bond. A wider search can still find lower ones. A sputtered or ALD film isn't made so, and its structure may differ.", "known_errors": "A random sample of defects was repeated, across some tens of amorphous oxides of In or Sn with various other cations. At the same structures, 55 r²SCAN barriers differed in VASP by 0.04 eV (root mean square; 5% of their mean). Against the RPA at the same structures, 227 barriers differed by 14% of their mean in r²SCAN, 8% in HSE06, 7% in DD-PBE0 and 18% in HISS (root mean squares). On average r²SCAN's were 7% lower, and HISS's 7% higher. The following tests are of the same methods in amorphous In–Ga–Zn oxides, and not in this film. At 34 sites r²SCAN's search was repeated with twice the effort and another seed. Of their 50 lowest barriers, 37 stayed within 0.05 eV. The rest moved by a median of 24%, and three several-fold, mostly as the defect began in another form. At the full cutoff and with opposite finite differences, 12 hops' r²SCAN prefactors moved by 0.08 of a decade (root mean square; 20%), but the harmonic approximation itself wasn't tested. Converged again in cells eight times as large, in r²SCAN at the lower cutoff, 61 barriers moved by 0.10 eV (root mean square; 12% of their mean), and most where the defect rearranges the film widely. Nine more had saddles whose filled level lay over r²SCAN's conduction edge or within 0.3 eV of it, and at least four of those ionised. Even with their electrons kept at the defect, the nine fell by 25% on average (17% in HSE06 at those structures), and two by over 75%. ", "lab_check": "Nothing that this method gives for defects in this film has been checked against measurements. Against six measured amorphous oxides with Sn or Mg, HSE06's gaps were on average 31% too narrow, and HISS's and DD-PBE0's 12 and 15% off (root mean squares). What follows is of the same method in oxides of In, Ga and Zn alone. We found no measurement of single hops in a film, or of H⁻'s, so only H⁺'s long-range diffusion was tested. For H⁺ in crystalline In₂O₃, HSE06's diffusivity at 450 °C was 6 times the measured one, within our bar of 30 times, but its activation energy was 44% (0.21 eV) too high, which misses our bar of 25%. In amorphous InGaZnO₄, HSE06's diffusivity (a geometric mean of eight cells) was off from four measured ones by a factor of 12 (from the logarithms' root mean square), within the bar of 30, being about 12 times too low at 100 °C and 19 times too high at 400. Its activation energy was 54% (0.44 eV) over the slope through those four, which misses the bar of 25%, and the other methods' were 46 to 68% over. The search was widened after the first comparison, in which HSE06 had a factor of 14 and 61%. The four are from one study, by way of a later paper's figure, of films rich in H whose ratio we took to be 1:1:1, and don't lie on one line: deuterium's slope up to 200 °C is 0.89 eV, and H's from 300 °C is 1.29. In crystalline ZnO, where we set no bar as measured slopes disagree, HSE06's diffusivity at 300 °C was about 85 times two measured ones, which traps may lower. Models of films' anneals and transistors' drift that were built on like calculations have missed their tests against measurements.", "cell": {"atoms": "In50 Nb10 O100", "side_Å": 12.85, "film's_density_g/cm³": 6.45}, "site": "cell 4, site 93, an O that was chosen at random, apart from its cell's others", "charges": [{"charge": "+1", "start": {"hydrogen_is": "a hydroxyl", "hydrogen": [{"nearest_O_Å": 0.981, "next_O_Å": 2.03, "between_those_O_Å": 2.9, "nearest_O's_metals": "In at 2.15 Å (6 O), In at 2.20 Å (6 O), Nb at 2.52 Å (6 O)", "Bader_charge_e": 0.61}]}, "search": "16 relaxations at neighbouring places, 31 NEBs and 38 saddles", "hops": [{"hop": "the proton moves to another O", "saddles_on_the_way": 1, "H_moves_Å": [0.99], "film's_change": {"furthest_move": "O by 0.28 Å"}, "saddle": {"its_unstable_mode_moves_most": "H", "hydrogen": [{"nearest_O_Å": 1.184, "next_O_Å": 1.31, "between_those_O_Å": 2.48, "nearest_O's_metals": "In at 2.16 Å (5 O), In at 2.24 Å (5 O), In at 2.31 Å (6 O)", "Bader_charge_e": 0.62}], "atoms_within_3.5_Å_of_the_moving_H_xyz": "H 0.00 0.00 0.00; O 0.03 -0.10 -1.18; O -0.17 0.33 1.25; In -1.65 1.71 0.71; O -2.67 -0.22 -0.01; O 0.14 2.73 -0.29; In 1.59 -0.02 2.32; In 0.35 1.87 -2.21; In -2.11 -0.28 -2.04; O 2.05 -1.80 1.13; In 1.61 -1.15 -2.22; O -1.86 -1.98 2.19", "imaginary_wavenumber_cm⁻¹": 914}, "end": {"hydrogen_is": "a hydroxyl", "hydrogen": [{"nearest_O_Å": 0.978, "next_O_Å": 2.16, "between_those_O_Å": 3.09, "nearest_O's_metals": "In at 2.18 Å (5 O), In at 2.31 Å (5 O), In at 2.36 Å (6 O)", "Bader_charge_e": 0.61}]}, "end_over_the_start_eV": {"r²SCAN": 0.07, "HSE06": 0.08, "DD-PBE0": 0.08, "HISS": 0.05, "HSE06, relaxed": 0.08}, "barrier_eV": {"r²SCAN": 0.33, "HSE06": 0.36, "DD-PBE0": 0.36, "HISS": 0.43, "HSE06, relaxed": 0.34}, "barrier's_range_across_methods": {"eV": 0.11, "percent_of_their_mean": 29}, "zero-point_change_eV": -0.13, "rates": {"100 °C": {"prefactor_THz": 590.0, "log10_of_the_rate_per_second": {"r²SCAN": 10.3, "HSE06": 10.0, "DD-PBE0": 10.0, "HISS": 8.9, "HSE06, relaxed": 10.2}, "range_in_decades": 1.4, "H's_rate_over_D's": 4.8}, "250 °C": {"prefactor_THz": 160.0, "log10_of_the_rate_per_second": {"r²SCAN": 11.0, "HSE06": 10.8, "DD-PBE0": 10.8, "HISS": 10.0, "HSE06, relaxed": 11.0}, "range_in_decades": 1.0, "H's_rate_over_D's": 3.0}, "400 °C": {"prefactor_THz": 84.0, "log10_of_the_rate_per_second": {"r²SCAN": 11.5, "HSE06": 11.3, "DD-PBE0": 11.3, "HISS": 10.7, "HSE06, relaxed": 11.4}, "range_in_decades": 0.8, "H's_rate_over_D's": 2.4}}}, {"hop": "the proton moves to another O", "saddles_on_the_way": 1, "H_moves_Å": [1.13], "film's_change": {"furthest_move": "O by 0.90 Å", "move_over_0.5_Å": "4 O", "bonds_broken": "3 In–O and 1 Nb–O", "bonds_made": "1 In–O"}, "saddle": {"its_unstable_mode_moves_most": "H", "hydrogen": [{"nearest_O_Å": 1.223, "next_O_Å": 1.24, "between_those_O_Å": 2.39, "nearest_O's_metals": "In at 2.12 Å (5 O), Nb at 2.23 Å (6 O), In at 2.42 Å (7 O)", "Bader_charge_e": 0.61}], "atoms_within_3.5_Å_of_the_moving_H_xyz": "H 0.00 0.00 0.00; O 0.62 0.49 0.93; O -0.96 -0.05 -0.78; In -0.63 2.13 -0.34; O -0.67 -1.82 1.43; Nb -0.71 -0.38 2.50; O 1.21 0.04 -2.41; In -1.66 -2.17 -0.45; O -1.94 1.09 1.71; In 2.67 0.17 1.35; In -0.86 -0.12 -2.94; O 1.29 2.79 -1.17; O 0.07 -3.30 -0.94", "imaginary_wavenumber_cm⁻¹": 1074}, "end": {"hydrogen_is": "a hydroxyl", "hydrogen": [{"nearest_O_Å": 0.977, "next_O_Å": 2.01, "between_those_O_Å": 2.58, "nearest_O's_metals": "In at 2.20 Å (6 O), In at 2.26 Å (6 O), In at 2.27 Å (6 O)", "Bader_charge_e": 0.6}]}, "end_over_the_start_eV": {"r²SCAN": 0.01, "HSE06": -0.06, "DD-PBE0": -0.06, "HISS": -0.13, "HSE06, relaxed": -0.06}, "barrier_eV": {"r²SCAN": 0.39, "HSE06": 0.37, "DD-PBE0": 0.37, "HISS": 0.43, "HSE06, relaxed": 0.37}, "barrier's_range_across_methods": {"eV": 0.06, "percent_of_their_mean": 14}, "zero-point_change_eV": -0.12, "rates": {"100 °C": {"prefactor_THz": 1100.0, "log10_of_the_rate_per_second": {"r²SCAN": 9.7, "HSE06": 10.1, "DD-PBE0": 10.0, "HISS": 9.3, "HSE06, relaxed": 10.0}, "range_in_decades": 0.8, "H's_rate_over_D's": 5.5}, "250 °C": {"prefactor_THz": 280.0, "log10_of_the_rate_per_second": {"r²SCAN": 10.7, "HSE06": 10.9, "DD-PBE0": 10.9, "HISS": 10.4, "HSE06, relaxed": 10.9}, "range_in_decades": 0.5, "H's_rate_over_D's": 3.2}, "400 °C": {"prefactor_THz": 140.0, "log10_of_the_rate_per_second": {"r²SCAN": 11.2, "HSE06": 11.4, "DD-PBE0": 11.4, "HISS": 11.0, "HSE06, relaxed": 11.4}, "range_in_decades": 0.4, "H's_rate_over_D's": 2.5}}}, {"hop": "the proton moves to another O", "saddles_on_the_way": 1, "H_moves_Å": [3.98], "film's_change": {"furthest_move": "O by 0.99 Å", "move_over_0.5_Å": "3 O", "bonds_broken": "1 In–O and 1 Nb–O", "bonds_made": "1 In–O"}, "saddle": {"its_unstable_mode_moves_most": "H", "hydrogen": [{"nearest_O_Å": 1.161, "next_O_Å": 1.28, "between_those_O_Å": 2.33, "nearest_O's_metals": "Nb at 1.94 Å (6 O), In at 2.23 Å (6 O)", "Bader_charge_e": 0.61}], "atoms_within_3.5_Å_of_the_moving_H_xyz": "H 0.00 0.00 0.00; O -0.70 -0.81 0.45; O 0.54 1.15 0.15; Nb -0.95 0.48 1.89; O -1.73 0.64 -1.74; In -1.88 -1.49 -1.32; In 2.57 0.84 0.48; In -0.72 2.45 -1.02; O -2.11 1.79 0.82; O 0.38 -0.07 3.11; O 2.94 -0.95 -0.64; O -0.17 -2.60 -1.82; In 1.79 -2.53 -1.18; O 0.85 0.72 -3.21", "imaginary_wavenumber_cm⁻¹": 908}, "end": {"hydrogen_is": "a hydroxyl", "hydrogen": [{"nearest_O_Å": 0.983, "next_O_Å": 1.82, "between_those_O_Å": 2.79, "nearest_O's_metals": "Nb at 2.05 Å (6 O), In at 2.23 Å (6 O)", "Bader_charge_e": 0.6}]}, "end_over_the_start_eV": {"r²SCAN": 0.03, "HSE06": 0.05, "DD-PBE0": 0.05, "HISS": 0.03, "HSE06, relaxed": 0.05}, "barrier_eV": {"r²SCAN": 0.56, "HSE06": 0.53, "DD-PBE0": 0.54, "HISS": 0.56, "HSE06, relaxed": 0.53}, "barrier's_range_across_methods": {"eV": 0.03, "percent_of_their_mean": 6}, "zero-point_change_eV": -0.11, "rates": {"100 °C": {"prefactor_THz": 170.0, "log10_of_the_rate_per_second": {"r²SCAN": 6.7, "HSE06": 7.1, "DD-PBE0": 7.0, "HISS": 6.7, "HSE06, relaxed": 7.1}, "range_in_decades": 0.5, "H's_rate_over_D's": 4.4}, "250 °C": {"prefactor_THz": 51.0, "log10_of_the_rate_per_second": {"r²SCAN": 8.3, "HSE06": 8.6, "DD-PBE0": 8.5, "HISS": 8.3, "HSE06, relaxed": 8.6}, "range_in_decades": 0.3, "H's_rate_over_D's": 2.8}, "400 °C": {"prefactor_THz": 28.0, "log10_of_the_rate_per_second": {"r²SCAN": 9.2, "HSE06": 9.5, "DD-PBE0": 9.4, "HISS": 9.3, "HSE06, relaxed": 9.5}, "range_in_decades": 0.3, "H's_rate_over_D's": 2.3}}}]}, {"charge": "−1", "start": {"hydrogen_is": "H on metal", "hydrogen": [{"nearest_O_Å": 2.526, "its_metals": "In at 1.74 Å (4 O), In at 2.03 Å (5 O)", "Bader_charge_e": -0.4}]}, "search": "43 relaxations at neighbouring places, 28 NEBs and 31 saddles", "ionising": "It can give electrons to the conduction band, as it becomes a hydroxyl. In r²SCAN the lowest such way found has its top 1.08 eV over the start. That is only an upper bound, and has no rate, since the band lies well over its true edge at this k-point.", "hops": [{"hop": "H moves among the metals", "saddles_on_the_way": 2, "at_the_highest": "a rearrangement on the way", "H_moves_Å": [3.26], "film's_change": {"furthest_move": "O by 2.04 Å", "move_over_0.5_Å": "10 O and 2 In", "bonds_broken": "5 In–O", "bonds_made": "6 In–O and 1 Nb–O"}, "saddle": {"its_unstable_mode_moves_most": "O", "hydrogen": [{"nearest_O_Å": 2.374, "its_metals": "Nb at 1.88 Å (5 O), In at 1.98 Å (6 O)", "Bader_charge_e": -0.48}], "moving_O's_metals": "Nb at 1.80 Å (5 O), In at 2.12 Å (5 O)", "atoms_within_3.5_Å_of_the_moving_O_xyz": "O 0.00 0.00 0.00; Nb 0.73 -0.18 1.63; In -0.08 -1.04 -1.85; O 0.49 1.14 -2.26; O 2.41 0.65 0.79; O -1.46 -2.11 -0.73; O 0.39 -2.07 1.69; O -2.17 0.45 1.56; O -0.25 2.80 0.09; In -2.76 -0.67 -0.10; H 0.73 1.60 2.24; In 2.34 1.22 -1.37; In -1.26 2.30 -1.74; O 1.48 -2.42 -1.41; O -2.48 0.38 -1.98; O -0.38 -0.13 3.43", "imaginary_wavenumber_cm⁻¹": 89}, "end": {"hydrogen_is": "H on metal", "hydrogen": [{"nearest_O_Å": 2.288, "its_metals": "Nb at 1.85 Å (6 O), Nb at 2.05 Å (5 O)", "Bader_charge_e": -0.47}]}, "end_over_the_start_eV": {"r²SCAN": 0.03, "HSE06": 0.13, "DD-PBE0": 0.12, "HISS": 0.09}, "barrier_eV": {"r²SCAN": 0.76, "HSE06": 0.81, "DD-PBE0": 0.8, "HISS": 0.77, "HSE06, relaxed": 0.81}, "barrier's_range_across_methods": {"eV": 0.05, "percent_of_their_mean": 7}, "zero-point_change_eV": -0.02, "rates": {"100 °C": {"prefactor_THz": 18.0, "log10_of_the_rate_per_second": {"r²SCAN": 3.1, "HSE06": 2.4, "DD-PBE0": 2.4, "HISS": 2.8, "HSE06, relaxed": 2.3}, "range_in_decades": 0.7, "H's_rate_over_D's": 1.0}, "250 °C": {"prefactor_THz": 17.0, "log10_of_the_rate_per_second": {"r²SCAN": 6.0, "HSE06": 5.5, "DD-PBE0": 5.5, "HISS": 5.8, "HSE06, relaxed": 5.4}, "range_in_decades": 0.5, "H's_rate_over_D's": 1.0}, "400 °C": {"prefactor_THz": 17.0, "log10_of_the_rate_per_second": {"r²SCAN": 7.6, "HSE06": 7.2, "DD-PBE0": 7.2, "HISS": 7.4, "HSE06, relaxed": 7.2}, "range_in_decades": 0.4, "H's_rate_over_D's": 1.0}}, "notes": ["At the end, relaxing in HSE06 led to another structure, with a move of 0.5 Å, so that has no value."]}, {"hop": "from H on metal to a hydroxyl", "saddles_on_the_way": 1, "H_moves_Å": [1.43], "film's_change": {"furthest_move": "O by 0.90 Å", "move_over_0.5_Å": "1 O", "bonds_broken": "1 In–O", "bonds_made": "1 In–O"}, "saddle": {"its_unstable_mode_moves_most": "H", "hydrogen": [{"nearest_O_Å": 1.352, "next_O_Å": 2.65, "between_those_O_Å": 2.63, "nearest_O's_metals": "Nb at 1.97 Å (5 O), In at 2.26 Å (5 O), Nb at 2.53 Å (6 O)", "its_metals": "In at 1.89 Å (3 O)", "Bader_charge_e": 0.1}], "atoms_within_3.5_Å_of_the_moving_H_xyz": "H 0.00 0.00 0.00; O -0.20 -1.15 -0.69; In 0.06 1.01 1.59; Nb -1.77 -1.87 0.27; Nb 1.57 -1.83 0.99; O -0.19 -1.91 1.83; O 1.15 1.12 -2.23; In 0.12 -0.52 -2.84; O -2.67 0.93 -0.86; In 0.62 2.82 -1.08; O 2.69 -1.38 -0.56; O 2.34 -0.48 2.05; O -2.57 -0.89 1.63; O 2.39 2.21 -0.07; O -1.81 2.10 1.73; In 3.05 0.61 -1.14", "imaginary_wavenumber_cm⁻¹": 1033}, "end": {"hydrogen_is": "a hydroxyl", "hydrogen": [{"nearest_O_Å": 0.996, "next_O_Å": 2.45, "between_those_O_Å": 2.92, "nearest_O's_metals": "Nb at 2.07 Å (5 O), In at 2.31 Å (5 O), Nb at 2.63 Å (6 O)", "Bader_charge_e": 0.52}], "trapped_electrons": {"of_the_highest_filled_level": "In with 3 O has 30% (and gains 1.06 e)"}}, "end_over_the_start_eV": {"r²SCAN": 0.5, "HSE06": 0.46, "DD-PBE0": 0.46, "HISS": 0.66, "HSE06, relaxed": 0.45}, "barrier_eV": {"r²SCAN": 0.87, "HSE06": 0.91, "DD-PBE0": 0.91, "HISS": 1.12, "HSE06, relaxed": 0.91}, "barrier's_range_across_methods": {"eV": 0.24, "percent_of_their_mean": 26}, "zero-point_change_eV": -0.09, "rates": {"100 °C": {"prefactor_THz": 470.0, "log10_of_the_rate_per_second": {"r²SCAN": 2.9, "HSE06": 2.3, "DD-PBE0": 2.3, "HISS": -0.4, "HSE06, relaxed": 2.3}, "range_in_decades": 3.3, "H's_rate_over_D's": 3.1}, "250 °C": {"prefactor_THz": 190.0, "log10_of_the_rate_per_second": {"r²SCAN": 5.9, "HSE06": 5.5, "DD-PBE0": 5.5, "HISS": 3.5, "HSE06, relaxed": 5.5}, "range_in_decades": 2.4, "H's_rate_over_D's": 2.1}, "400 °C": {"prefactor_THz": 130.0, "log10_of_the_rate_per_second": {"r²SCAN": 7.6, "HSE06": 7.3, "DD-PBE0": 7.3, "HISS": 5.7, "HSE06, relaxed": 7.3}, "range_in_decades": 1.8, "H's_rate_over_D's": 1.8}}}]}], "note_on_the_runs": "A run of rough relaxations has up to four, with the time of all and the steps of the longest.", "run_times": ["rough r²SCAN relaxations of a search, in our DFT code, 16 runs (161 atoms): 166 to 2,465 s each on 4 vCPUs (AMD EPYC, Intel Xeon).", "rough r²SCAN bands, with their saddles and descents, in our DFT code, 59 runs (161 atoms): 221 to 5,163 s each on 4 vCPUs (AMD EPYC, Intel Xeon).", "r²SCAN saddle search and single point, in our DFT code, 6 runs (161 atoms): 248 to 722 s each on 8 vCPUs (AMD EPYC, Intel Xeon).", "single points in HSE06, DD-PBE0, HISS, with the search for lower states, in our DFT code, 10 runs (161 atoms): 699 to 1,349 s each on 16 vCPUs (AMD EPYC, Intel Xeon).", "HSE06 saddle search and single point, in our DFT code, 5 runs (161 atoms): 821 to 2,200 s each on 16 vCPUs (AMD EPYC, Intel Xeon).", "r²SCAN relaxation and single point, in our DFT code, 5 runs (161 atoms): 241 to 427 s each on 8 vCPUs (AMD EPYC, Intel Xeon).", "HSE06 relaxation and single point, in our DFT code, 5 runs (161 atoms): 469 to 1,061 s each on 16 vCPUs (AMD EPYC, Intel Xeon).", "the whole cell's rough r²SCAN force constants, by finite differences, in our DFT code, 7 runs (161 atoms): 169 to 229 s each on one H100."]}